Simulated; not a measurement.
{"formula": "Tl2NpTe2O8", "space_group": "P-1", "property": "Bader charges", "method": {"name": "r²SCAN+U (U = 1 eV on Np), with Bader's analysis of the density", "program": "our DFT code", "known_error": "In our tests on over 100 crystals, our DFT code's and VASP's mean charges of an element differed by 0.01 e in the median, and by about 0.3 e at most, in perchlorates, where our DFT code's match a calculation with all the electrons."}, "notes": ["Sites are numbered by element in the order of the structure's list, and are given only where an element's atoms differ by 0.05 e or more.", "A Bader charge is not an oxidation state: in a salt it's usually smaller, and in an alloy it also counts how the atoms share the space.", "Our own script averages the atoms' charges, and gives any maximum of the density on a bond between two like atoms of a non-metal or metalloid to those atoms.", "The values leave out spin–orbit coupling.", "The remaining notes are on the crystal's structure and ground state.", "The ground state's moments on neptunium are the spins alone, without the orbital moments that spin–orbit coupling brings. The real moments on neptunium, and their order, may be quite different, or they may vanish.", "With spin–orbit coupling a gap in r²SCAN+U is usually too narrow, so it needn't be nearer the real one than the gap without.", "r²SCAN+U can choose the wrong magnetic order, or give one to a crystal that really has none."], "structure": {"cell": {"a": 7.529, "b": 7.957, "c": 9.084, "alpha": 92.83, "beta": 107.94, "gamma": 108.1}, "sites": [["Tl", "2i", 0.037, 0.418, 0.1844], ["Tl", "2i", 0.2865, 0.4304, 0.5978], ["Np", "2i", 0.1203, 0.9412, 0.2154], ["Te", "2i", 0.3334, 0.9067, 0.6301], ["Te", "2i", 0.3868, 0.2863, 0.9837], ["O", "2i", 0.0168, 0.0776, 0.3027], ["O", "2i", 0.1657, 0.7864, 0.4291], ["O", "2i", 0.1682, 0.1436, 0.05], ["O", "2i", 0.1764, 0.3044, 0.814], ["O", "2i", 0.2269, 0.8086, 0.1286], ["O", "2i", 0.2795, 0.7144, 0.737], ["O", "2i", 0.4243, 0.1124, 0.3784], ["O", "2i", 0.4314, 0.4958, 0.1175]], "relaxed_in": "r²SCAN+U (U = 1 eV on Np)", "starting_structure": "a guess, made by putting other elements into another crystal's structure, and relaxing or resizing it with learned potentials"}, "values": {"mean_charges_e": {"Tl": 0.79, "Np": 2.9, "Te": 2.33, "O": -1.14}, "charges_of_unlike_sites_e": {"O1": -0.95, "O2": -1.2, "O3": -1.24, "O4": -1.22, "O5": -0.93, "O6": -1.22, "O7": -1.2, "O8": -1.21}, "mean_basin_volumes_Å3": {"Tl": 30.9, "Np": 14.1, "Te": 20.7, "O": 15.6}}, "ground_state": {"method": "r²SCAN+U", "program": "our DFT code", "energy_above_hull_meV_per_atom": 14, "magnetic_order": "antiferromagnetic"}, "run_times": {"this_property": ["Our DFT code, r²SCAN+U single point with Bader charges (26 atoms, 80 k-points, spin-polarised): 4.7 min on 16 vCPUs (Intel Xeon)."]}}